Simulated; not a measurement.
{"formula": "Ra4PbTe5", "space_group": "I4/mmm", "property": "relaxed structure and formation energy", "method": {"name": "r²SCAN+rVV10", "program": "dft", "known_error": "On compounds with a large volume per atom in our tests, it missed measured formation enthalpies by 0.06 eV per atom and volumes by 1.7% on average."}, "notes": ["A learned potential took the relaxation's first steps, and DFT finished it. No distortion of lower symmetry was looked for, except any that an order of spins or orbitals brings, so the crystal may be unstable against one.", "The values with spin–orbit coupling rest on a further run, with no atom moved. All the others leave it out. In our tests on four compounds of Pb, formation energies lay 0.12 eV per atom below measured enthalpies on average without the coupling, and 0.03 below with it.", "The hull is built from a list of measured and predicted phases of these elements, in the same method. Most of those were relaxed by a learned potential and then loosely by DFT, which in a few left the potential's cell as it was.", "Without spin–orbit coupling, which lowers free atoms of Tl, Pb, Bi and Po, the cohesive energy is too high.", "A label such as Ra1 counts that element's sites, in the structure's order.", "The formation energy is relative to bcc Ra, fcc Pb and trigonal Te.", "Our list of phases has no other structure of this formula, so none was compared.", "Nearly all the compounds of Ra from which the hull is built are copies of like elements' compounds, so a missing competing phase is likelier than usual.", "Radium has no stable isotope, so this crystal is radioactive.", "Without spin–orbit coupling, the gap in r²SCAN+rVV10 of a compound of Pb, Bi or Po can be far wider than the real one, as it is in PbTe and Bi₂Te₃.", "With spin–orbit coupling a gap in r²SCAN+rVV10 is usually too narrow, so it needn't be nearer the real one than the gap without."], "structure": {"cell": {"a": 5.021, "c": 35.377}, "sites": [["Ra", "4e", 0, 0, 0.1983], ["Ra", "4e", 0, 0, 0.4027], ["Pb", "2a", 0, 0, 0], ["Te", "2b", 0, 0, 0.5], ["Te", "4e", 0, 0, 0.0947], ["Te", "4e", 0, 0, 0.3002]], "relaxed_in": "r²SCAN+rVV10", "before_relaxation": {"source": "a guess, made by putting other elements into another crystal's structure, with its cell estimated from like compounds, by learned potentials and a fit to DFT's volumes", "space_group": "I4/mmm", "cell": {"a": 5.039, "c": 35.556}, "sites": [["Ra", "4e", 0, 0, 0.1982], ["Ra", "4e", 0, 0, 0.402], ["Pb", "2a", 0, 0, 0], ["Te", "2b", 0, 0, 0.5], ["Te", "4e", 0, 0, 0.0932], ["Te", "4e", 0, 0, 0.2991]]}}, "values": {"formation_energy_eV_per_atom": -1.648, "energy_above_hull_meV_per_atom": 45, "cohesive_energy_eV_per_atom": 3.88, "band_gap_eV": 1.64, "gap_is_direct": false, "least_direct_gap_eV": 1.75, "density_g_per_cm3": 6.51, "volume_Å3_per_atom": 44.59, "magnetic_order": "none", "formation_energy_with_spin_orbit_eV_per_atom": -1.626, "band_gap_with_spin_orbit_eV": 0.86, "least_direct_gap_with_spin_orbit_eV": 1.07, "dimensions_of_bonding": 3, "is_polar": false, "nearest_neighbours_Å": {"Pb–Te": 3.35, "Ra–Te": 3.44}, "neighbours": {"Ra1": "6 Te (4 at 3.55, 1 at 3.61 and 1 at 3.66 Å) [RaTe₆ octahedron]", "Ra2": "6 Te (1 at 3.44, 4 at 3.55 and 1 at 3.63 Å) [RaTe₆ octahedron]", "Pb": "6 Te (2 at 3.35 and 4 at 3.55 Å) [PbTe₆ octahedron]", "Te1": "2 Ra at 3.44 Å and 4 Pb at 3.55 Å", "Te2": "1 Pb at 3.35 Å and 5 Ra (4 at 3.55 and 1 at 3.66 Å)", "Te3": "6 Ra (4 at 3.55, 1 at 3.61 and 1 at 3.63 Å)"}, "lowest_mixture_of_other_formulas": [{"formula": "RaTe", "space_group": "Fm-3m", "share_of_atoms": 0.8, "formation_energy_eV_per_atom": -1.994, "structure_is_by_analogy": true}, {"formula": "PbTe", "space_group": "Fm-3m", "share_of_atoms": 0.2, "formation_energy_eV_per_atom": -0.489, "structure_is_from": "the Materials Project"}], "energy_above_that_mixture_meV_per_atom": 45}, "notes_on_the_results": {"notes": ["Through its 6 Te, Ra1 shares edges with 12 Ra, and corners with 5 Ra (Ra–Te–Ra 178 to 180°) and 1 Pb. Through its 6 Te, Ra2 shares edges with 8 Ra and 4 Pb, and corners with 6 Ra (Ra–Te–Ra 177 to 180°). Through its 6 Te, Pb shares edges with 8 Ra and 4 Pb, and corners with 2 Ra and 4 Pb (Pb–Te–Pb 180°).", "The relaxed crystal is itself among the listed phases, one built by analogy with a form of Ba₄PbTe₅.", "No moments survive from a start with parallel spins.", "The band gap is indirect, from Γ to the zone-boundary point k = (0.5, 0, 0.5). The least direct gap lies at the zone-boundary point k = (0.5, 0, 0.5). Here k is in the reciprocal axes of the conventional cell."]}, "run_times": {"relaxation_and_ground_state": ["The learned potential PET-MAD, first guess at the structure, which DFT may not use (10 atoms): 16 s on 4 vCPUs (AMD EPYC).", "r²SCAN+rVV10 single point, 2 runs (10 atoms, 25 k-points): 56 s and 1.8 min (spin-polarised) on 4 vCPUs (Intel Xeon).", "r²SCAN+rVV10 relaxation (10 atoms, 25 k-points, 8 steps): 4.6 min on 4 vCPUs (Intel Xeon).", "r²SCAN+rVV10 relaxation (10 atoms, 128 k-points, 2 steps): 56 s on 16 vCPUs (Intel Xeon).", "r²SCAN+rVV10 single point with band energies, 3 runs (10 atoms, 25 k-points): from 55 s (bands at 16 k-points) to 71 s (bands at 29 k-points) on 4 vCPUs (Intel Xeon), summing to 3.2 min.", "r²SCAN+rVV10+SOC single point with band energies, 2 runs (10 atoms, 25 k-points): 1.8 min (bands at 8 k-points) and 6.9 min (with a search for the band edges over many further k-points) on 16 vCPUs (Intel Xeon).", "Together these used 3.3 vCPU-hours."]}}